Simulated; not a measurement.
{"formula": "CaO", "space_group": "Fm-3m", "property": "lattice thermal conductivity", "of": {"temperature_K": 300}, "method": {"name": "the phonons' Boltzmann equation with three-phonon, four-phonon and isotope scattering, and wave-like tunnelling between branches, on forces from r²SCAN", "program": "The DFT code, phono3py 4.13 and FourPhonon 1.3, with our own scripts for the force constants", "known_error": "In our test of r²SCAN near 300 K on 44 crystals that are bonded in three dimensions, it lay typically 13% above single crystals' measured values and 50% above polycrystals', and one in ten was off by a factor of 2."}, "notes": ["The conductivity is a mean over directions, for the perfect lattice as it is at 0 K, whether or not that survives to this temperature.", "The force constants were fitted to the forces in 72 randomly displaced supercells, with Born charges found by perturbation theory with r²SCAN.", "The strongest bonds set the cubic forces' share, which says little of a loosely held atom.", "The carriers' medians are weighted by the heat that each mode carries, and that of the free path needn't be the product of the other two. These medians follow whichever modes still carry the heat, so more scattering can raise them.", "Branches are counted from the lowest at each wavevector.", "The phonons' mesh has 9,261 wavevectors, and a listed mode's share of the heat is that of all its equivalent wavevectors together. The modes nearest Γ also stand for the longer waves that the mesh misses, so their shares, and those of the lowest frequencies, depend on the mesh.", "Tunnelling between branches is in the conductivity, and is left out of the shares of the heat and of the medians. Tunnelling isn't calculated again for any figure in grains, with one isotope or without four-phonon scattering.", "The grains' walls are taken to scatter every phonon.", "Wavevectors q are in the reciprocal axes of the conventional cell.", "The remaining notes are on the crystal's structure and ground state.", "The gap in r²SCAN is typically 20 to 30% too narrow, by our tests."], "structure": {"cell": {"a": 4.795}, "sites": [["Ca", "4a", 0, 0, 0], ["O", "4b", 0.5, 0.5, 0.5]], "relaxed_in": "r²SCAN", "starting_structure": "a measured one from the Crystallography Open Database"}, "values": {"conductivity_W_per_m_K": 28, "isotopically_pure_conductivity_W_per_m_K": 29, "conductivity_in_100_nm_grains_W_per_m_K": 17, "lattice_thermal_diffusivity_mm2_per_s": 11, "isochoric_heat_capacity_MJ_per_m3_K": 2.53, "heat_carriers": {"median_free_path_nm": 34, "median_speed_km_per_s": 4.7, "median_lifetime_ps": 6.8, "percent_of_heat_capacity_that_carries_half_the_heat": 2.6}, "frequency_below_which_heat_is_carried_cm-1": {"50%": 155, "90%": 280}, "percent_of_heat_by_frequency_cm-1": {"0 to 50": 23, "50 to 100": 17, "100 to 150": 10, "150 to 200": 17, "200 to 250": 17, "250 to 300": 10, "300 to 350": 4, "over 350": 3}, "percent_of_heat_by_branch": {"1": 25, "2": 36, "3": 33, "4": 1, "5": 3, "6": 2}, "modes_that_carry_the_most_heat": [{"branch": 3, "at": "q = (1/21, 1/21, 1/21)", "equivalent_wavevectors": 8, "frequency_cm-1": 47, "speed_km_per_s": 8.1, "lifetime_ps": 140, "percent_of_heat": 7.7}, {"branch": 1, "at": "q = (2/21, 0, 0)", "equivalent_wavevectors": 6, "frequency_cm-1": 32, "speed_km_per_s": 4.8, "lifetime_ps": 340, "percent_of_heat": 4.5}, {"branch": 2, "at": "q = (2/21, 0, 0)", "equivalent_wavevectors": 6, "frequency_cm-1": 32, "speed_km_per_s": 4.8, "lifetime_ps": 340, "percent_of_heat": 4.5}, {"branch": 1, "at": "q = (2/21, 2/21, 0)", "equivalent_wavevectors": 12, "frequency_cm-1": 45, "speed_km_per_s": 4.8, "lifetime_ps": 170, "percent_of_heat": 3.8}, {"branch": 1, "at": "q = (4/21, 2/21, 0)", "equivalent_wavevectors": 24, "frequency_cm-1": 71, "speed_km_per_s": 4.7, "lifetime_ps": 59, "percent_of_heat": 2.1}, {"branch": 1, "at": "q = (1/7, 1/21, 1/21)", "equivalent_wavevectors": 24, "frequency_cm-1": 53, "speed_km_per_s": 4.7, "lifetime_ps": 54, "percent_of_heat": 2.1}, {"branch": 2, "at": "q = (1/7, 1/21, 1/21)", "equivalent_wavevectors": 24, "frequency_cm-1": 53, "speed_km_per_s": 4.8, "lifetime_ps": 29, "percent_of_heat": 1.1}, {"branch": 3, "at": "q = (2/21, 2/21, 0)", "equivalent_wavevectors": 12, "frequency_cm-1": 76, "speed_km_per_s": 7.9, "lifetime_ps": 19, "percent_of_heat": 1.1}], "heat_capacity_weighted_anharmonic_linewidth_percent_of_frequency": 1.5, "cubic_forces_at_classical_thermal_displacements_percent_of_harmonic": 14, "four_phonon_percent_of_heat_carrying_phonons_scattering": 10, "tunnelling_percent_of_conductivity": 1}, "measured": ["The measured thermal conductivity of the lattice is 30 W/(m K), at 300 K (quoted by Rakesh Roshan et al., arXiv:2110.13857, 2021).", "Defects scatter too, so a real sample's value tends to lie below a perfect crystal's.", "Measured: thermal conductivity 14 W/(m K) (ceramic, pore-free).", "Measured: thermal conductivity 13.9 W/(m K) (ceramic, pore-free)."], "ground_state": {"method": "r²SCAN", "program": "dft", "energy_above_hull_meV_per_atom": 0, "magnetic_order": "none"}, "notes_on_the_results": {"notes": ["The conductivity would be 14% higher without four-phonon scattering, and 3% lower in the relaxation-time approximation.", "Our own correction for the longest sound waves, which phono3py's mesh samples poorly, gives 9% of the conductivity.", "A separate calculation of its harmonic spectrum, by frozen waves, found no imaginary mode at its own wavevectors."]}, "run_times": {"this_property": ["Drawing of randomly displaced supercells: 1 s on 4 vCPUs (Intel Xeon).", "r²SCAN single point, 76 runs: from 3 s (16 atoms, 12 k-points) to 15 s (32 atoms, 12 k-points) on 4 vCPUs (AMD EPYC), summing to 8.5 min.", "r²SCAN DFPT permittivity and Born charges with their ground state (2 atoms, 7×7×7 k-mesh, 8×8×8 k-mesh for the field's response in a reduced basis): 10 s on 4 vCPUs (Intel Xeon).", "phono3py and FourPhonon, phonon Boltzmann transport with three-phonon scattering and randomly sampled four-phonon processes, after a fit of force constants to given forces (2 atoms, 9,261 three-phonon q-points): 1.7 min on 16 vCPUs (AMD EPYC).", "Together these used 62 vCPU-minutes."]}}